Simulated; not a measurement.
{"formula": "TlMgPO4·6H2O", "space_group": "Pmn2_1", "property": "a calculation that gave no result", "of": {"calculation": "a switching path"}, "method": {"name": "a switching path, for the crystal as relaxed in r²SCAN+rVV10", "program": "The DFT code for the ground state"}, "notes": ["The remaining notes are on the crystal's structure and ground state.", "The gap in r²SCAN+rVV10 is typically 20 to 30% too narrow, by our tests.", "With spin–orbit coupling a gap in r²SCAN+rVV10 is usually too narrow, so it needn't be nearer the real one than the gap without."], "structure": {"cell": {"a": 6.764, "b": 6.088, "c": 11.146}, "sites": [["Tl", "2a", 0, 0.1332, 0.0083], ["Mg", "2a", 0, 0.1143, 0.3539], ["H", "2a", 0, 0.6634, 0.3849], ["H", "2a", 0, 0.7681, 0.5161], ["H", "4b", 0.1184, 0.4936, 0.2344], ["H", "4b", 0.1748, 0.6834, 0.9226], ["H", "4b", 0.1758, 0.8903, 0.706], ["H", "4b", 0.2052, 0.2906, 0.5444], ["H", "4b", 0.2474, 0.1379, 0.7208], ["P", "2a", 0, 0.5111, 0.7211], ["O", "2a", 0, 0.4304, 0.2755], ["O", "2a", 0, 0.5401, 0.8579], ["O", "2a", 0, 0.7398, 0.6596], ["O", "2a", 0, 0.8026, 0.4286], ["O", "4b", 0.1872, 0.3868, 0.6805], ["O", "4b", 0.2103, 0.0168, 0.2322], ["O", "4b", 0.2279, 0.2202, 0.4649]], "relaxed_in": "r²SCAN+rVV10", "starting_structure": "a calculated one from the Materials Project"}, "ground_state": {"method": "r²SCAN+rVV10", "program": "dft", "energy_above_hull_meV_per_atom": 0, "magnetic_order": "none"}, "notes_on_the_results": {"notes": ["The polarisation would be the change from a reference, a non-polar structure halfway to the reversed crystal, and each one that DFT was given couldn't be relaxed, or changed too far as it relaxed. The search found only far references, which take a large shear, or a shift of over 1.2 Å for some atom or 0.56 Å as a root mean square. A real crystal may well not switch by so long a route."]}, "run_times": {"this_calculation": ["r²SCAN+rVV10 relaxation, unconverged (50 atoms, 24 k-points, 30 steps): 98 s on 16 vCPUs (AMD EPYC).", "r²SCAN+rVV10 relaxation, 2 runs (50 atoms): 23 s (105 k-points, 2 steps) and 30 s (24 k-points, 13 steps) on 16 vCPUs (AMD EPYC).", "Together these used 40 vCPU-minutes."]}}